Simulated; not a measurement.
{"formula": "LaPdPb", "space_group": "P-62m", "property": "optical response and colour of a metal", "method": {"name": "r²SCAN", "program": "dft", "known_error": "In our tests on 21 metals, its reflectance near 633 nm missed the measured one by 4 percentage points in the median, but by 19 to 28 in copper, TiN and AuAl₂, and in an earlier test by 38 in VN."}, "notes": ["The spectrum is that of independent particles, without local fields or spin–orbit coupling. The free electrons' damping isn't calculated, but taken as 0.1 eV. The transitions between bands are smeared by 0.1 eV, and their lifetimes, which would smooth peaks and dips, are left out.", "A reflectance is a flat surface's at normal incidence, and the colour is that of its mirror reflection in daylight. They and ε are means over polarisations. The film is free-standing and has that mean ε, and the sunlight is AM1.5G. The sphere is far smaller than the wavelength, and a value for a range is a mean over photon energy. The dip is the lowest clear local minimum from 390 to 750 nm, and its place is only rough.", "r²SCAN misplaces the f levels of La, so the transitions from or to them are unreliable.", "The lowest plasmon is taken as the first energy at which ε₁ rises through zero with an ε₂ under 2, or under 5 if that zero is sharp. The strongest peak of energy loss can lie far higher. Over 8 eV ε₁ often grazes zero, so the plasmon can be many eV wide, and another zero could have counted. Its energy hasn't been tested against measurement."], "structure": {"cell": {"a": 7.853, "c": 4.218}, "sites": [["La", "3f", 0.4111, 0, 0], ["Pd", "1a", 0, 0, 0], ["Pd", "2d", "1/3", "2/3", 0.5], ["Pb", "3g", 0.7465, 0, 0.5]], "relaxed_in": "r²SCAN", "starting_structure": "a calculated one from the Materials Project"}, "values": {"unscreened_plasma_energy_of_free_electrons_eV": 2.18, "least_unscreened_plasma_energy_over_polarisations_eV": 1.81, "polarisation_of_plasmon_and_onset": "along c", "lowest_plasmon_eV": 12.39, "interband_onset_eV": null, "reflectance_percent": {"450 nm": 44, "550 nm": 51, "633 nm": 53, "650 nm": 55}, "permittivity_at_633_nm": {"ε1": 0.17, "ε2": 20}, "dip_in_reflectance": {"wavelength_nm": 440, "reflectance_percent": 43}, "interband_ε2": {"0.5 eV": 22, "0.75 eV": 41, "1 eV": 39, "1.25 eV": 34, "1.5 eV": 30, "2 eV": 20, "3 eV": 15, "5 eV": 9.1}, "colour_CIELAB": {"L*": 77, "a*": -1, "b*": 6, "C*": 7}, "sunlight_absorbed_by_an_opaque_piece_percent": 45, "daylight_through_a_10_nm_film_percent": 24, "width_of_hyperbolic_range_eV": 0.0, "absorption_of_a_small_sphere_in_water_um2_per_um3": {"400 to 700 nm": 15, "700 to 1350 nm": 4.0}, "mean_interband_ε2_from_800_to_2500_nm": 36}, "ground_state": {"method": "r²SCAN", "program": "dft", "energy_above_hull_meV_per_atom": 0, "magnetic_order": "none"}, "notes_on_the_results": {"notes": ["The free electrons' plasma energy is 2.18 eV (1.8 across c and 2.8 along c). The plasmon is given for light polarised along c, where the crystal conducts best. That polarisation's ε₁ first rises through zero at 0.36 eV, but with an ε₂ of 19 that is too damped to count as a plasmon. The lowest zero that is sharp, or has little loss, is the plasmon at 12.39 eV.", "Up to 8 eV, the mean ε₂ of the transitions between bands has local peaks of 43 at 0.8 eV and 17 at 3.3 eV. For light polarised along c, the ε₂ of the transitions between bands is already over 1 at 0.3 eV, the lowest energy that is looked at, so no onset is given. A clear window, in which it stays under 1 just above the plasmon, is looked for only where the plasmon lies under 5 eV.", "At 633 nm, by axis, ε is −0.16 + 23i across c and 0.84 + 15i along c. Depending on the polarisation, it reflects 56% across c and 48% along c, a contrast of 8 points.", "The absorption of a small sphere of it in water has no strong, clear peak between 0.5 and 5 eV, but rises to 59 μm² per μm³ by 5 eV. The sphere's plasmon needs ε₁ near −3.5 and a small ε₂.", "From 2.12 eV to 2.71 eV, ε₁ is negative for one polarisation and positive for another, and that is the widest of several such stretches. But to count as hyperbolic it has to be larger in size than ε₂ in both, and no such range is 0.05 eV wide. Within that stretch it comes nearest at 2.48 eV, where ε is −2.5 + 17i across c and 2.6 + 15i along c."]}, "run_times": {"this_property": ["r²SCAN single point with independent-particle optics (9 atoms, 360 k-points, 114 empty bands): 36 min on 4 vCPUs (AMD EPYC)."]}}